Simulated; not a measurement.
{"step": "Si(CH3)3(OCH(CH2N(CH3)2)(CH3))* → Si(CH3)2(OCH(CH2N(CH3)2)(CH3))* + CH3*", "face": "Cu(111)", "about": "Part of a network of reactions for the thermal atomic layer deposition of Cu on itself. The slab was cut from the crystal at rev-vdW-DF2's lattice (a = 3.608 Å), and is 6.2 Å thick, with its lowest 50% of atoms held. In rev-vdW-DF2's tests of this slab with Cl, CO and an adatom, a finer k-mesh than the energies' moved an energy of adsorption by up to 0.02 eV (1.4%), a wider cell (where the site was the same) by 0.03 eV (2.2%), and more held layers by 0.04 eV (3.0%), where the percentages are of those energies' mean size.", "method": "Plane-wave PAW DFT in our DFT code. rev-vdW-DF2 made the structures and vibrations, from starts that learned potentials proposed, and r²SCAN+rVV10, optB88-vdW and RPBE are single points on those structures. optB88-vdW is close kin to rev-vdW-DF2, so their agreement shows little, and RPBE has no dispersion, so it binds large fragments too weakly. A star marks what is adsorbed. Each fragment is alone in its cell on a clean face, where a film that grows is crowded and rough. Energies are electronic, with no zero-point energy unless they say so. The slab is Cu100, with its lowest 50 atoms held, in a cell of 1.41 nm² by 25 Å, with a dipole correction. Its k-mesh is 2×2 shifted for structures and 3×3 shifted for energies, which are extrapolated from a Gaussian smearing of 0.2 eV. Each energy had a search for lower electronic states. rev-vdW-DF2's also tested for a magnet, and the other methods have spin only where it found one. Wavenumbers are with the slab held still, so by the reduced mass the stretch of a bond to one of its atoms is too low, by up to about half where that atom is much the lighter. Reactants and products are each at their lowest found, and apart, from runs that aren't among those timed here. For a metal complex that any cycle doses, a whole silane, H2, O2, O3 and N2O, that is only among the forms in which it lands from the gas. Free molecules and solids were relaxed in rev-vdW-DF2 too, in cells and meshes of their own, and each method has one cutoff for them and the slab. Atoms count as bonded within 1.22 times the sum of their covalent radii plus 0.1 Å, and hollows of different stacking aren't told apart.", "search": "The learned potential PET-MAD began 18 scans and 40 guesses with the bonds half made, and refined the lowest, which it also tried at 24 other places. Another learned potential climbed from 32 copies of the lowest tops. DFT tried 3 of the lowest paths, and a lower one may exist. Moves between sites and conformers are taken to be faster than the step. One calculator jumped between all these structures, which is the likely cause of any warning on its trajectory's energy.", "known_errors": ["Against 15 barriers of small molecules on Ru, Rh, Ir and NiAl, derived from measurements (three are those of functionals that match molecular beams, one of them RPBE), the mean absolute error was 0.41 eV (46% of the mean size) in rev-vdW-DF2, 0.50 (55%) in r²SCAN+rVV10, 0.35 (39%) in optB88-vdW and 0.16 (18%) in RPBE. On average rev-vdW-DF2 put the 7 from the gas 0.56 eV (77%) too low, the 5 splittings on the surface 0.29 eV (31%) too low and the 3 recombinations 0.28 eV (22%) too high. In rev-vdW-DF2, 29 differences between them of over 0.2 eV (0.87 on average) were 58% off, and 86% had the right sign. So rev-vdW-DF2 missed our pass mark (0.2 eV and 25%, with differences under 50% off and 85% right in sign). RPBE met it. Trends between faces are barely tested. No measured case had a halogen, a precursor or a large ligand, or was on Mo or a silicide.", "A random 162 steps were searched again on PET-MAD alone, about three times as hard and from another seed. In rev-vdW-DF2 its top was over 0.1 eV lower (about 14% of a typical barrier) in 24, and that much higher in 11. Only 10 of the lower ones were converged saddles that lead to the products, and those were at most 0.5 eV lower.", "As a test of the program alone, VASP made r²SCAN+rVV10 single points on the same structures for 1099 steps of smaller fragments without spin. Its barriers differed from our DFT code's by a mean 0.004 eV (0.6% of their mean size), and by at most 0.03."], "outcome": "The top is a saddle that was converged on DFT's forces, with a negative curvature along its mode. DFT relaxations from its two sides gave the structures before and after it. Those could stop at 0.05 eV/Å, so either may be a shelf and no true minimum.", "top_above_the_reactants_eV": {"rev-vdW-DF2": 1.75, "r²SCAN+rVV10": 1.57, "optB88-vdW": 1.86, "RPBE": 2.61, "range": "1.04 eV, 53% of their mean size (0.29 eV without RPBE)"}, "top_above_the_free_molecule_eV": {"rev-vdW-DF2": 0.81, "r²SCAN+rVV10": 0.32, "optB88-vdW": 0.7, "RPBE": 3.2, "range": "2.88 eV, 229% of their mean size (0.49 eV without RPBE)", "signs": "agree"}, "reaction_energy_eV": {"rev-vdW-DF2": 0.41, "r²SCAN+rVV10": 0.08, "optB88-vdW": 0.54, "RPBE": 1.19, "range": "1.11 eV, 200% of their mean size (0.46 eV without RPBE)", "signs": "agree"}, "rates": {"about": "By transition-state theory, at kT/h over the highest in free energy of the top and the two sides, with no tunnelling, diffusion or count of equivalent paths. Where two fragments meet, a constant is per site, and is to be multiplied by both coverages. The adsorbate's atoms vibrate harmonically on a rigid slab, with imaginary modes and those under 50 cm⁻¹ raised to that, which understates the entropy of what is loosely bound.", "°C": [200, 300, 400], "forward": {"rev-vdW-DF2_zero_point_change_to_the_top_eV": -0.03, "rev-vdW-DF2_prefactor_over_the_top_at_300_°C_per_s": "8.6e+10", "log10_rate_constant_per_s": {"rev-vdW-DF2": [-7.4, -4.2, -2.0], "r²SCAN+rVV10": [-5.5, -2.6, -0.6], "optB88-vdW": [-8.5, -5.1, -2.7], "RPBE": [-16.6, -11.8, -8.4], "range": [11.1, 9.2, 7.8], "range_without_RPBE": [3.0, 2.5, 2.1]}}, "backward": {"rev-vdW-DF2_zero_point_change_to_the_top_eV": 0.04, "rev-vdW-DF2_prefactor_over_the_top_at_300_°C_per_s": "8.2e+11", "log10_rate_constant_per_s": {"rev-vdW-DF2": [-2.8, -0.2, 1.5], "r²SCAN+rVV10": [-4.4, -1.6, 0.4], "optB88-vdW": [-2.5, 0.0, 1.7], "RPBE": [-3.6, -0.9, 0.9], "range": [1.9, 1.6, 1.3], "range_without_RPBE": [1.9, 1.6, 1.3]}}, "from_the_gas": {"about": "Of an ideal gas that is trapped at every collision, and then either leaves or takes this step, on 15 sites a nm².", "collisions_per_site_and_s_at_10_Pa": [6100.0, 5500.0, 5100.0], "log10_chance_per_collision": {"rev-vdW-DF2": [-16.7, -15.1, -13.9], "r²SCAN+rVV10": [-11.5, -10.8, -10.3], "optB88-vdW": [-15.6, -14.1, -13.1], "RPBE": [-42.2, -36.1, -31.8], "range": [30.7, 25.3, 21.5], "range_without_RPBE": [5.2, 4.3, 3.6]}}}, "in_rev-vdW-DF2": {"apart": {"Si(CH3)3(OCH(CH2N(CH3)2)(CH3))*": "N to 1 Cu", "CH3*": "C to 3 Cu", "Si(CH3)2(OCH(CH2N(CH3)2)(CH3))*": "N to 1 Cu; O to 1 Cu; Si to 2 Cu"}, "along_the_path": {"before": {"eV_against_the_top_on_the_structures_mesh": -1.69, "parting_Si20–C21_Å": 1.87, "bonded": "N to 1 Cu"}, "top": {"eV_against_the_top_on_the_structures_mesh": 0.0, "parting_Si20–C21_Å": 2.27, "bonded": "N to 1 Cu; O to 1 Cu; Si to 1 Cu; C to 1 Cu"}, "after": {"eV_against_the_top_on_the_structures_mesh": -1.2, "parting_Si20–C21_Å": 4.62, "bonded": "N to 1 Cu; O to 1 Cu; Si to 2 Cu; C to 2 Cu"}}, "at_the_top": {"bonds_to_the_slab_Å": {"N10–Cu(s)": [2.33], "O19–Cu(s)": [2.15], "Si20–Cu(s)": [2.37], "C21–Cu(s)": [2.19]}, "own_bonds_Å": {"C1–C5": 1.53, "C5–C7": 1.53, "C7–N10": 1.48, "N10–C11": 1.48, "N10–C15": 1.47, "C5–O19": 1.44, "O19–Si20": 1.74, "Si20–C21": 2.27, "Si20–C25": 1.91, "Si20–C29": 1.89}, "bader_charge_e": -0.09, "bader_charges_e": {"C1": 0.01, "C5": 0.48, "C7": 0.3, "N10": -0.93, "C11": 0.29, "C15": 0.3, "O19": -1.31, "Si20": 2.4, "C21": -0.42, "C25": -0.67, "C29": -0.71}, "work_function_eV": {"clean": 5.04, "with_it": 3.74}, "d_band_centre_of_the_bonded_atoms_when_clean_eV": -2.45, "largest_move_of_a_slab_atom_Å": 0.42, "wavenumbers_cm-1": "195i 51 53 68 93 103 112 123 151 170 174 184 190 215 225 232 244 262 271 297 304 332 343 350 363 388 423 433 477 523 589 606 641 667 678 739 773 806 809 821 844 893 919 994 1013 1019 1072 1077 1123 1148 1158 1174 1223 1240 1248 1268 1290 1338 1342 1352 1364 1380 1396 1401 1404 1406 1409 1417 1425 1427 1432 1435 1440 1442 1451 2677 2838 2855 2866 2869 2914 2919 2935 2935 2938 2951 2974 2989 2989 2992 3016 3017 3029 3040 3049 3087", "structure_Å": "C1 0.00 0.00 3.51; H2 -0.52 0.16 2.55; H3 -0.37 0.75 4.22; H4 -0.26 -0.99 3.88; C5 1.51 0.15 3.31; H6 2.02 -0.13 4.25; C7 1.81 1.61 3.00; H8 1.62 2.15 3.95; H9 1.09 2.00 2.27; N10 3.17 1.96 2.51; C11 3.35 3.40 2.79; H12 4.31 3.75 2.36; H13 2.54 3.99 2.34; H14 3.36 3.58 3.88; C15 4.25 1.23 3.18; H16 4.18 1.33 4.28; H17 4.21 0.17 2.90; H18 5.21 1.64 2.85; O19 2.00 -0.74 2.28; Si20 2.56 -2.36 2.59; C21 3.84 -4.17 2.16; H22 3.78 -5.18 1.67; H23 4.88 -3.94 2.41; H24 3.30 -4.40 3.09; C25 3.80 -2.08 4.01; H26 3.52 -1.24 4.66; H27 4.81 -1.87 3.62; H28 3.87 -2.97 4.64; C29 1.03 -3.28 3.24; H30 0.13 -2.95 2.71; H31 0.90 -3.06 4.31; H32 1.11 -4.37 3.12; Cu(s) 3.28 1.57 0.21; Cu(s) 1.99 -0.71 0.13; Cu(s) 3.27 -2.97 0.42"}}, "notes": ["Si(CH3)3(OCH(CH2N(CH3)2)(CH3))* is taken as it lands from the gas, with no full bond from its Si to the slab. A form with one may be much lower, and may be the one in which it lands on another face.", "Whatever has over nine atoms other than H is in a wider cell than the rest. Each energy is taken against its own cell's clean slab.", "In RPBE the reactant lies above the free molecule at this structure, so that method's rates here mean little."], "run_times": ["a search for a fragment's poses with the learned potential PET-MAD (132 atoms): 1,393 s on 16 vCPUs (AMD EPYC).", "a search for a step's saddles with the learned potential PET-MAD (132 atoms): 3,566 s on 16 vCPUs (AMD EPYC).", "rev-vdW-DF2 search for a saddle and its ends in our DFT code, with the learned potential PET-MAD choosing the steps (132 atoms): 1,957 s on 16 vCPUs (AMD EPYC).", "rev-vdW-DF2 relaxation of a slab in our DFT code (100 atoms): 52 s on 16 vCPUs (AMD EPYC).", "rev-vdW-DF2 single point on a slab in our DFT code, with a search for lower electronic states, 3 runs (100 to 132 atoms): 39 to 1,045 s each on 16 vCPUs (AMD EPYC, Intel Xeon).", "r²SCAN+rVV10 single point on a slab in our DFT code, with a search for lower electronic states, 2 runs (100 to 132 atoms): 264 to 450 s each on 16 vCPUs (AMD EPYC).", "optB88-vdW single point on a slab in our DFT code, with a search for lower electronic states, 2 runs (100 to 132 atoms): 94 to 194 s each on 16 vCPUs (AMD EPYC, Intel Xeon).", "RPBE single point on a slab in our DFT code, with a search for lower electronic states, 2 runs (100 to 132 atoms): 118 to 189 s each on 16 vCPUs (Intel Xeon).", "searches for saddles and their ends with a learned potential, and not DFT (132 atoms): 28 s on one shared H100.", "rev-vdW-DF2 force constants of an adsorbate by finite differences in our DFT code, 6 runs (132 atoms): 1,114 to 2,164 s each on 16 vCPUs (AMD EPYC, Intel Xeon)."]}